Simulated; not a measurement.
{"title": "On fluorinated bixbyite Y₂O₃(111), with 3.1 F per nm², one Y atom takes 1 PMe₃", "sort": "ligand addition", "process": "A model of a step in thermal atomic layer etching. Materials and reagents are varied systematically, so this pair needn't be a known or workable etch.", "surface": "fluorinated bixbyite Y₂O₃(111), with 3.1 F per nm². The reacting atom is one of the top Y atoms, chosen for its bonds to F. It starts with 3 O and 3 F as neighbours, of which no F is terminal.", "notation": "Each energy is that of its equation's right side less the left, so it's negative where energy is released. What isn't in square brackets is a gas. PMe₃ is trimethylphosphine.", "series": [{"series": "On fluorides and fluorinated surfaces, a metal atom takes 1 PMe₃", "what_changes": "the surface", "here": "fluorinated bixbyite Y₂O₃(111), with 3.1 F per nm²"}, {"series": "On fluorinated bixbyite Y₂O₃(111), with 3.1 F per nm², one Y atom takes 1 of a neutral base", "what_changes": "the ligand", "here": "PMe₃"}, {"series": "On fluorinated bixbyite Y₂O₃(111), with 3.1 F per nm², one Y atom takes one PMe₃ after another", "what_changes": "their number", "here": 1}], "method": {"slab": "The slab was cut from the bulk crystal, with 3 trilayers, of which the lowest is held. Some of the top layer's O were each exchanged for two F, at places that were sought with the learned potential PET-MAD and ranked in r²SCAN+rVV10. Its back has the same ending, which is held too. For this record DFT relaxed all but the 43 held atoms of the slab's 126 (Y₄₈O₆₆F₁₂), in a periodic cell of 14.97 by 14.97 Å at 120° (1.94 nm²) that is 27.5 Å high.", "dft": "Plane-wave PAW DFT in our DFT code, with a cutoff of 570 eV (around which the plane waves fade out), the Γ point alone, Gaussian smearing of 0.02 eV and a dipole correction. Each gas is one molecule in a box, at the same cutoff. Structures were converged on r²SCAN+rVV10's own forces, to 0.03 eV/Å unless a doubt says otherwise, by our optimiser, in which a learned potential only chooses the next point. Each energy is then a single point with a search for lower electronic states, magnetic ones included. The values in HSE06-D3(BJ), rev-vdW-DF2, RPBE and ωB97M-V are such single points on r²SCAN+rVV10's structures, and not those methods' own minima or saddles. RPBE has no dispersion term, so can put a state that dispersion binds, as it does a large adsorbed molecule, far too high.", "search": "Each changed surface was searched with the potential PET-MAD-S 1.6, learned from r²SCAN without spin, with D3(BJ) added, in 144 to 528 relaxations from random starts, short hot dynamics, ligands placed anew and hops of anions. Only forms in which every ligand is whole and bonded to the reacting atom, and no other metal atom has moved by over 1.6 Å, were counted. Those counts include a deeper search, from new starts and with more moves of anions, for the surface without its Y atom and 3 F. The vacancy was also searched without the limit on moves, which found nothing over 0.1 eV below the given form. More starts were then made from these states' forms and their relatives' (with other ligands, or more or fewer, on this slab or a like one), and most were first relaxed and ranked with a second learned potential. Such a start led DFT to the given form of [the surface without its Y atom and 3 F]. This record's counts and times leave out that ranking, and the starts that weren't kept. Molecules' shapes and spins were searched with the learned potential OrbMol-v2. DFT relaxed the lowest one or few of each, and its own lowest is given. A lower form may exist."}, "known_errors": ["This sort of step hasn't been checked against measurements on surfaces.", "A search with twice the effort and another seed led DFT to a form of one of the changed surfaces over 0.1 eV lower in 11 of 46 repeated cases (by up to 1.33 eV). Those repeats were made without any deeper search. On halides, slabs with 1.5 to 2.1 times the atoms changed 12 cases' energies by 0.076 eV on average (2.1% of their mean size), and by at most 0.22. VASP, on the same structures and where it found the same total moments, changed 26 cases' energies by 0.035 eV on average (1.3% of their mean size), and by at most 0.18. A finer k-mesh changed 24 cases' energies by 0.007 eV on average (0.2% of their mean size), and by at most 0.08.", "With two or more ligands on the atom, one search alone can miss a far lower form. ", "Molecules and crystals passed our check of the changes between like cases, against measured or tabulated enthalpies, which include the vibrations that these energies lack. r²SCAN+rVV10's mean errors, with their shares of the enthalpies' mean size, were 0.17 eV (5%) for 19 sublimations of halides, 0.10 eV (9%) for 13 gaseous dimers and adducts, 0.31 eV (33%) for 9 gas reactions that each exchange two to four F for Cl (half of it from InF₃ alone) and 0.33 eV (35%) for 4 reactions that form gaseous acetylacetonates. In the first two groups its values mostly lie above the enthalpies. On r²SCAN+rVV10's structures the four shares were 4, 8, 50 and 52% in HSE06-D3(BJ); 11, 10, 39 and 46% in rev-vdW-DF2; 43, 42, 41 and 53% in RPBE; 4, 5, 35 and 24% in ωB97M-V.", "Energies are electronic ones, extrapolated to no smearing, with no zero-point, thermal or entropy terms and no spin–orbit coupling. They hold for this slab and coverage, and the slab's size wasn't varied for this case.", "These are differences between minima. No barrier was calculated, nor any decomposition of the ligands, and each gas is the one written molecule, though some would condense or form larger ones."], "values": [{"quantity": "energy to take up the last ligand", "definition": "[the starting surface] + PMe₃ → [the surface with 1 PMe₃ on its Y atom]", "eV": {"r²SCAN+rVV10": -0.74, "HSE06-D3(BJ)": -0.91, "rev-vdW-DF2": -0.63, "RPBE": 0.07, "ωB97M-V": -0.72}, "agreement": "The 4 methods with dispersion agree on the sign, and span 0.28 eV, or 38% of r²SCAN+rVV10's value. RPBE, without dispersion, has the opposite sign to r²SCAN+rVV10."}, {"quantity": "energy for the atom to leave with its ligands", "definition": "[the surface with 1 PMe₃ on its Y atom] → [the surface without its Y atom and 3 F] + YF₃(PMe₃)", "eV": {"r²SCAN+rVV10": 8.05, "HSE06-D3(BJ)": 7.96, "rev-vdW-DF2": 7.12, "RPBE": 4.81, "ωB97M-V": 8.39}, "agreement": "The 4 methods with dispersion agree on the sign, and span 1.27 eV, or 16% of r²SCAN+rVV10's value. RPBE, without dispersion, has the same sign as r²SCAN+rVV10."}, {"quantity": "energy for the atom to leave as its plain halide", "definition": "[the starting surface] → [the surface without its Y atom and 3 F] + YF₃", "eV": {"r²SCAN+rVV10": 8.57, "HSE06-D3(BJ)": 8.31, "rev-vdW-DF2": 7.67, "RPBE": 5.84, "ωB97M-V": 8.84}, "agreement": "The 4 methods with dispersion agree on the sign, and span 1.17 eV, or 14% of r²SCAN+rVV10's value. RPBE, without dispersion, has the same sign as r²SCAN+rVV10."}, {"quantity": "energy of the whole removal from this site", "definition": "[the starting surface] + PMe₃ → [the surface without its Y atom and 3 F] + YF₃(PMe₃)", "eV": {"r²SCAN+rVV10": 7.32, "HSE06-D3(BJ)": 7.05, "rev-vdW-DF2": 6.5, "RPBE": 4.88, "ωB97M-V": 7.67}, "agreement": "The 4 methods with dispersion agree on the sign, and span 1.17 eV, or 16% of r²SCAN+rVV10's value. RPBE, without dispersion, has the same sign as r²SCAN+rVV10."}], "notes": ["In the search for the surface with 1 PMe₃ on its Y atom, the learned potential met a form 0.18 eV below its own lowest, in which a ligand was no longer bonded to the reacting atom, and which DFT didn't calculate. That form was passed over, so the state may be metastable."], "states": {"about": "All of these are r²SCAN+rVV10's, unless a key names another method. An atom's number is its place in the cell, and a bonded neighbour is any atom within about 1.3 times the sum of the covalent radii. A slab's gap and edges are those of the whole thin slab at its k-points, surface states and underside included, so they aren't the material's own. Where a molecule has no bound empty level, its LUMO is a state of its box. The dipole is the whole cell's, and is positive where its positive end is on top. Numbers differ from state to state. Positions are those of the reacting atom, its ligands and their bonded neighbours, or of the atoms around a vacancy, with the vacuum along +z.", "each": [{"state": "the starting surface", "formula": "Y₄₈O₆₆F₁₂", "bonded_neighbours_Å": {"Y102": "O86 2.19, O85 2.19, O84 2.19, F121 2.33, F123 2.33, F122 2.33"}, "bonds_that_tie_it_to_the_surface_Å": {"Y102": [2.19, 2.19, 2.19, 2.33, 2.33, 2.33]}, "bader_charges_e": {"Y102": 2.26}, "gap_eV": {"r²SCAN+rVV10": 4.25, "HSE06-D3(BJ)": 5.17}, "band_edges_from_the_vacuum_eV": {"r²SCAN+rVV10": {"highest_filled": -6.06, "lowest_empty": -1.8}, "HSE06-D3(BJ)": {"highest_filled": -6.75, "lowest_empty": -1.59}}, "dipole_e_Å": 0.07, "positions_Å": "O84 9.13 14.06 12.33; O85 7.61 10.98 12.33; O86 5.71 13.84 12.33; Y102 7.48 12.96 13.26; F121 7.43 14.99 14.40; F122 9.27 11.99 14.40; F123 5.75 11.90 14.40"}, {"state": "the surface with 1 PMe₃ on its Y atom", "formula": "Y₄₈PC₃H₉O₆₆F₁₂", "other_starts_relaxed_by_dft_lie_higher_by_eV": [0.45], "bonded_neighbours_Å": {"Y102": "O85 2.21, O84 2.21, O86 2.21, F121 2.41, F123 2.41, F122 2.41, P127 3.01"}, "bonds_that_tie_it_to_the_surface_Å": {"Y102": [2.21, 2.21, 2.21, 2.41, 2.41, 2.41]}, "ligands'_bonds_to_metal_atoms_Å": ["PMe₃: P127–Y102 3.01"], "rise_from_its_starting_place_Å": 0.13, "bader_charges_e": {"Y102": 2.22, "P127": 1.66, "sum over the ligands": 0.09}, "gap_eV": {"r²SCAN+rVV10": 4.24, "HSE06-D3(BJ)": 5.15}, "band_edges_from_the_vacuum_eV": {"r²SCAN+rVV10": {"highest_filled": -5.67, "lowest_empty": -1.43}, "HSE06-D3(BJ)": {"highest_filled": -6.37, "lowest_empty": -1.22}}, "dipole_e_Å": 0.48, "positions_Å": "O84 9.12 14.04 12.37; O85 7.60 11.00 12.37; O86 5.73 13.84 12.37; Y102 7.48 12.96 13.38; F121 7.42 15.15 14.39; F122 9.41 11.92 14.39; F123 5.62 11.81 14.39; P127 7.49 12.96 16.40; C128 5.94 13.51 17.20; C129 8.74 14.03 17.19; C130 7.79 11.35 17.20; H131 5.65 14.49 16.82; H132 6.04 13.57 18.29; H133 5.15 12.80 16.96; H134 8.52 15.07 16.94; H135 8.73 13.93 18.28; H136 9.73 13.79 16.81; H137 7.08 10.61 16.83; H138 8.80 11.01 16.95; H139 7.70 11.41 18.29"}, {"state": "PMe₃", "formula": "PC₃H₉", "bader_charges_e": {"P1": 1.6}}, {"state": "the surface without its Y atom and 3 F", "formula": "Y₄₇O₆₆F₉", "other_starts_relaxed_by_dft_lie_higher_by_eV": [0.17, 0.38, 0.61], "bonded_neighbours_Å": {"O85": "Y109 2.07, Y61 2.15, Y99 2.30", "O84": "Y110 2.07, Y59 2.15, Y100 2.30", "O86": "Y108 2.07, Y60 2.15, Y101 2.31", "F121": "Y109 2.23, Y100 2.24", "F122": "Y108 2.23, Y99 2.24", "F120": "Y110 2.23, Y101 2.24", "Y110": "O84 2.07, O117 2.23, O88 2.24, O92 2.28, F120 2.23", "Y108": "O86 2.07, O119 2.23, O89 2.23, O90 2.28, F122 2.23"}, "gap_eV": {"r²SCAN+rVV10": 3.64, "HSE06-D3(BJ)": 4.48}, "dipole_e_Å": 0.29, "positions_Å": "O84 9.35 14.15 12.23; O85 7.58 10.74 12.23; O86 5.52 13.98 12.23; Y108 4.05 13.18 13.46; Y110 9.39 15.81 13.46; F120 7.50 15.48 14.60; F121 9.66 11.68 14.60; F122 5.29 11.71 14.60"}, {"state": "YF₃(PMe₃)", "formula": "YPC₃H₉F₃", "bonded_neighbours_Å": {"Y1": "F4 2.01, F3 2.01, F2 2.03, P5 2.91"}, "bader_charges_e": {"Y1": 2.25, "F2": -0.79, "F3": -0.79, "F4": -0.79, "P5": 1.61}, "homo_lumo_gap_eV": {"r²SCAN+rVV10": 6.15, "HSE06-D3(BJ)": 6.76}, "positions_Å": "Y1 8.14 9.91 8.21; F2 8.59 10.98 9.87; F3 8.83 10.59 6.45; F4 6.47 8.78 8.25; P5 10.28 8.29 9.32; C6 11.00 6.75 8.66; C7 11.72 9.38 9.53; C8 9.84 7.86 11.03; H9 11.40 6.92 7.65; H10 10.23 5.98 8.59; H11 11.81 6.39 9.30; H12 12.50 8.91 10.13; H13 12.14 9.64 8.55; H14 11.39 10.30 10.01; H15 9.49 8.76 11.53; H16 10.70 7.46 11.57; H17 9.04 7.13 11.04"}, {"state": "YF₃", "formula": "YF₃", "bonded_neighbours_Å": {"Y1": "F2 1.99, F4 1.99, F3 1.99"}, "bader_charges_e": {"Y1": 2.32, "F4": -0.77}}]}, "run_times": ["r²SCAN+rVV10 relaxation in our DFT code, with the learned potential PET-MAD choosing the steps, 9 runs (122 to 139 atoms): 54 to 260 s each on 16 vCPUs (AMD EPYC, AMD EPYC 9755, Intel Xeon).", "r²SCAN+rVV10 single point in our DFT code, with a search for lower electronic states, 9 runs (122 to 139 atoms): 121 to 415 s each on 16 vCPUs (AMD EPYC, AMD EPYC 9755, Intel Xeon).", "search for low forms with the learned potential PET-MAD and D3(BJ), 5 runs (122 to 139 atoms): 1,302 to 2,881 s each on 16 vCPUs (AMD EPYC, Intel Xeon).", "search for low forms with the learned potential PET-MAD and D3(BJ) (126 atoms): 2,419 s on 32 vCPUs (AMD EPYC).", "rev-vdW-DF2 single point in our DFT code, with a search for lower electronic states, 3 runs (122 to 139 atoms): 57 to 161 s each on 16 vCPUs (AMD EPYC, AMD EPYC 9755).", "RPBE single point in our DFT code, with a search for lower electronic states, 3 runs (122 to 139 atoms): 89 to 160 s each on 16 vCPUs (AMD EPYC, AMD EPYC 9755, Intel Xeon).", "HSE06-D3(BJ) single point in our DFT code, with a search for lower electronic states (126 atoms): 28 s on one H200.", "ωB97M-V single point in our DFT code, with a search for lower electronic states (126 atoms): 46 s on one H200.", "HSE06-D3(BJ) single point in our DFT code, with a search for lower electronic states, 2 runs (122 to 139 atoms): 22 to 28 s each on one H100.", "ωB97M-V single point in our DFT code, with a search for lower electronic states, 2 runs (122 to 139 atoms): 58 to 65 s each on one H100.", "search for a molecule's low forms with the learned potential OrbMol-v2, 3 runs (4 to 17 atoms): 13 to 49 s each on 8 vCPUs (AMD EPYC, Intel Xeon).", "r²SCAN+rVV10 relaxation of a molecule in our DFT code, with the learned potential OrbMol-v2 choosing the steps, 3 runs (4 to 17 atoms): 16 to 73 s each on 16 vCPUs (AMD EPYC, Intel Xeon).", "r²SCAN+rVV10 single point of a molecule in our DFT code, with a search for lower electronic states, 2 runs (4 to 13 atoms): 38 to 41 s each on 8 vCPUs (AMD EPYC).", "rev-vdW-DF2 single point of a molecule in our DFT code, with a search for lower electronic states, 2 runs (4 to 13 atoms): 20 to 22 s each on 8 vCPUs (AMD EPYC).", "RPBE single point of a molecule in our DFT code, with a search for lower electronic states, 2 runs (4 to 13 atoms): 12 to 13 s each on 8 vCPUs (AMD EPYC).", "HSE06-D3(BJ) single point of a molecule in our DFT code, with a search for lower electronic states, 2 runs (4 to 13 atoms): 25 to 32 s each on 8 vCPUs (AMD EPYC).", "ωB97M-V single point of a molecule in our DFT code, with a search for lower electronic states, 2 runs (4 to 13 atoms): 83 to 103 s each on 8 vCPUs (AMD EPYC).", "r²SCAN+rVV10 single point of a molecule in our DFT code, with a search for lower electronic states (17 atoms): 79 s on 16 vCPUs (AMD EPYC 9755).", "rev-vdW-DF2 single point of a molecule in our DFT code, with a search for lower electronic states (17 atoms): 41 s on 16 vCPUs (Intel Xeon).", "RPBE single point of a molecule in our DFT code, with a search for lower electronic states (17 atoms): 94 s on 16 vCPUs (Intel Xeon).", "HSE06-D3(BJ) single point of a molecule in our DFT code, with a search for lower electronic states (17 atoms): 11 s on one H100.", "ωB97M-V single point of a molecule in our DFT code, with a search for lower electronic states (17 atoms): 19 s on one H100."]}